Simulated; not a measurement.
{"formula": "Y5In", "space_group": "Cmmm", "property": "Bader charges", "method": {"name": "r²SCAN, with Bader's analysis of the density", "program": "our DFT code", "known_error": "In our tests on over 100 crystals, our DFT code's and VASP's mean charges of an element differed by 0.01 e in the median, and by about 0.3 e at most, in perchlorates, where our DFT code's match a calculation with all the electrons."}, "notes": ["Sites are numbered by element in the order of the structure's list, and are given only where an element's atoms differ by 0.05 e or more.", "A Bader charge is not an oxidation state: in a salt it's usually smaller, and in an alloy it also counts how the atoms share the space.", "Our own script averages the atoms' charges, and gives any maximum of the density on a bond between two like atoms of a non-metal or metalloid to those atoms.", "Electrons between the atoms, as in an electride, count as an atom's unless the density has a maximum there."], "caution": "The crystal's structure or ground state is in some doubt; see the notes after the results.", "structure": {"cell": {"a": 4.921, "b": 15.228, "c": 4.895}, "sites": [["Y", "2a", 0, 0, 0], ["Y", "4i", 0, 0.3332, 0], ["Y", "4j", 0, 0.1586, 0.5], ["In", "2c", 0.5, 0, 0.5]], "relaxed_in": "r²SCAN", "starting_structure": "a calculated one from the Alexandria database"}, "values": {"mean_charges_e": {"Y": 0.55, "In": -2.29}, "charges_of_unlike_sites_e": {"Y1": 0.33, "Y2": 0.6, "Y3": 0.61}, "mean_basin_volumes_Å3": {"Y": 26.7, "In": 45.5}, "electrons_outside_the_atoms_per_formula_unit": 0.48}, "ground_state": {"method": "r²SCAN", "program": "our DFT code", "energy_above_hull_meV_per_atom": 66, "magnetic_order": "antiferromagnetic", "kind_of_order_is_decided_in_this_method": false}, "notes_on_the_results": {"notes": ["The density has maxima away from the nuclei, whose 0.48 electrons per formula unit belong to no atom.", "The basins leave out 2% of the cell, where the density is under 0.001 electrons per bohr³ or belongs to no atom.", "The remaining notes are on the crystal's structure and ground state.", "The magnetic order is undecided, since the lowest states are too close to rank with confidence. DFT often gives a metal weak moments that the real one lacks, so this one's may not be real."]}, "run_times": {"this_property": ["Our DFT code, r²SCAN single point with Bader charges, 2 runs (12 atoms, 288 k-points, spin-polarised): 42 to 64 s each on 16 vCPUs (AMD EPYC)."]}}